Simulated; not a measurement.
{"formula": "Fr3Pb2F7", "space_group": "I4/mmm", "property": "band gap", "method": {"name": "HSE06, without phonons or spin–orbit coupling, but for the values that name the coupling", "program": "dft", "known_error": "In our tests on ten halides of Tl or Pb, HSE06 without spin–orbit coupling missed the measured gap by 0.3 eV on average, either way."}, "notes": ["The change that spin–orbit coupling makes to the gap is from HSE06 made self-consistent with it.", "In our tests on five halides of Tl or Pb, HSE06's gap with the coupling was 0.4 to 1.0 eV narrower than the measured one.", "Coordinates of k are in the reciprocal axes of the conventional cell.", "The remaining notes are on the crystal's structure and ground state.", "Nearly all the compounds of Fr from which the hull is built are copies of like elements' compounds, so a missing competing phase is likelier than usual."], "values": {"band_gap_eV": 4.23, "gap_type": "indirect, but nearly direct", "valence_top_at": "zone-boundary point k = (0.5, 0.5, 0)", "conduction_bottom_at": "Γ", "least_direct_gap_eV": 4.25, "least_direct_gap_at": "zone-boundary point k = (0.5, 0.5, 0)", "band_gap_with_spin_orbit_eV": 3.33, "gap_type_with_spin_orbit": "direct, or nearly so", "least_direct_gap_with_spin_orbit_eV": 3.33}, "structure": {"cell": {"a": 4.851, "c": 24.954}, "sites": [["Fr", "2a", 0, 0, 0], ["Fr", "4e", 0, 0, 0.1866], ["Pb", "4e", 0, 0, 0.4015], ["F", "2b", 0, 0, 0.5], ["F", "4e", 0, 0, 0.3053], ["F", "8g", 0, 0.5, 0.0979]], "relaxed_in": "r²SCAN", "starting_structure": "a guess, made by putting other elements into another crystal's structure, with its cell estimated from like compounds, by learned potentials and a fit to DFT's volumes"}, "ground_state": {"method": "r²SCAN", "program": "dft", "energy_above_hull_meV_per_atom": 1, "band_gap_eV": 3.58, "band_gap_with_spin_orbit_eV": 2.67, "magnetic_order": "none"}, "run_times": {"this_property": ["HSE06 single point with band energies, 2 runs (12 atoms, 25 k-points): 9 s (bands at 1 k-point) and 16 s (bands at 5 k-points) on 16 vCPUs.", "HSE06+SOC single point with band energies (12 atoms, 25 k-points, bands at 1 k-point): 4.8 min on 32 vCPUs (AMD EPYC).", "Together these used 2.7 vCPU-hours."]}}